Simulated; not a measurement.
{"formula": "In2AsP", "space_group": "P-4m2", "property": "lattice thermal conductivity", "of": {"temperature_K": 600}, "method": {"name": "the phonons' Boltzmann equation with three-phonon, four-phonon and isotope scattering, and wave-like tunnelling between branches, on forces from r²SCAN+rVV10", "program": "The DFT code, phono3py 4.13 and FourPhonon 1.3, with our own scripts for the force constants", "known_error": "In our test of r²SCAN near 300 K on 44 crystals that are bonded in three dimensions, it lay typically 13% above single crystals' measured values and 50% above polycrystals', and one in ten was off by a factor of 2."}, "notes": ["As and P are ordered here on sites with like surroundings, over which a real sample may mix them at random. The conductivity is the ordered model's. Scattering by disorder is left out, so the disordered alloy's may be several times lower, above all where it mixes unlike masses.", "The conductivity is a mean over directions, for the perfect lattice as it is at 0 K, whether or not that survives to this temperature.", "The force constants were fitted to the forces in 128 randomly displaced supercells, with Born charges found by perturbation theory with r²SCAN.", "The strongest bonds set the cubic forces' share, which says little of a loosely held atom.", "The carriers' medians are weighted by the heat that each mode carries, and that of the free path needn't be the product of the other two. These medians follow whichever modes still carry the heat, so more scattering can raise them.", "Branches are counted from the lowest at each wavevector.", "The phonons' mesh has 3,757 wavevectors, and a listed mode's share of the heat is that of all its equivalent wavevectors together. The modes nearest Γ also stand for the longer waves that the mesh misses, so their shares, and those of the lowest frequencies, depend on the mesh. The four-phonon rates are sampled at random, so the lifetime and share of a mode that is scattered mostly that way can be far off.", "The grains' walls are taken to scatter every phonon.", "Wavevectors q are in the reciprocal axes of the conventional cell."], "caution": "Some of these results are doubtful; see the notes after them.", "values": {"conductivity_W_per_m_K": 14, "conductivity_by_axis_W_per_m_K": {"a": 14, "b": 14, "c": 13}, "isotopically_pure_conductivity_W_per_m_K": 14, "conductivity_in_100_nm_grains_W_per_m_K": 4.8, "lattice_thermal_diffusivity_mm2_per_s": 9.2, "isochoric_heat_capacity_MJ_per_m3_K": 1.52, "heat_carriers": {"median_free_path_nm": 380, "median_speed_km_per_s": 2.4, "median_lifetime_ps": 160, "percent_of_heat_capacity_that_carries_half_the_heat": 0.61}, "frequency_below_which_heat_is_carried_cm-1": {"50%": 35, "90%": 72}, "percent_of_heat_by_frequency_cm-1": {"0 to 20": 10, "20 to 40": 51, "40 to 60": 24, "60 to 80": 6, "80 to 100": 3, "100 to 120": 2, "over 120": 3}, "percent_of_heat_by_branch": {"1": 27, "2": 32, "3": 29, "4": 3, "5": 8, "6": 1, "7 to 12": 0}, "modes_that_carry_the_most_heat": [{"branch": 3, "at": "q = (1/17, 0, 1/13)", "equivalent_wavevectors": 8, "frequency_cm-1": 31, "speed_km_per_s": 4.8, "lifetime_ps": 340, "percent_of_heat": 7.2}, {"branch": 3, "at": "q = (1/17, 0, 0)", "equivalent_wavevectors": 4, "frequency_cm-1": 22, "speed_km_per_s": 4.6, "lifetime_ps": 310, "percent_of_heat": 3.7}, {"branch": 3, "at": "q = (1/17, 1/17, 1/13)", "equivalent_wavevectors": 8, "frequency_cm-1": 36, "speed_km_per_s": 4.3, "lifetime_ps": 220, "percent_of_heat": 3.5}, {"branch": 3, "at": "q = (1/17, 1/17, 0)", "equivalent_wavevectors": 4, "frequency_cm-1": 28, "speed_km_per_s": 4.2, "lifetime_ps": 360, "percent_of_heat": 3.1}, {"branch": 2, "at": "q = (2/17, 1/17, 2/13)", "equivalent_wavevectors": 16, "frequency_cm-1": 33, "speed_km_per_s": 2.6, "lifetime_ps": 240, "percent_of_heat": 2.2}, {"branch": 2, "at": "q = (2/17, 1/17, 1/13)", "equivalent_wavevectors": 16, "frequency_cm-1": 27, "speed_km_per_s": 2.6, "lifetime_ps": 220, "percent_of_heat": 2.1}, {"branch": 3, "at": "q = (2/17, 1/17, 0)", "equivalent_wavevectors": 8, "frequency_cm-1": 45, "speed_km_per_s": 4.1, "lifetime_ps": 120, "percent_of_heat": 1.5}, {"branch": 2, "at": "q = (1/17, 0, 1/13)", "equivalent_wavevectors": 8, "frequency_cm-1": 14, "speed_km_per_s": 2.3, "lifetime_ps": 290, "percent_of_heat": 1.4}], "heat_capacity_weighted_anharmonic_linewidth_percent_of_frequency": 2.0, "cubic_forces_at_classical_thermal_displacements_percent_of_harmonic": 26, "four_phonon_percent_of_heat_carrying_phonons_scattering": 45, "tunnelling_percent_of_conductivity": 0}, "structure": {"cell": {"a": 4.231, "c": 5.98}, "sites": [["In", "2g", 0, 0.5, 0.2578], ["As", "1a", 0, 0, 0], ["P", "1c", 0.5, 0.5, 0.5]], "relaxed_in": "r²SCAN+rVV10", "starting_structure": "a calculated one from the Materials Project"}, "ground_state": {"method": "r²SCAN+rVV10", "program": "dft", "energy_above_hull_meV_per_atom": 5, "magnetic_order": "none"}, "notes_on_the_results": {"notes": ["The conductivity would be 114% higher without four-phonon scattering, and unchanged in the relaxation-time approximation. The rise without four-phonon scattering is more than those collisions' share suggests, partly since it rests on modes with little other scattering, which are sampled coarsely.", "Our own correction for the longest sound waves, which phono3py's mesh samples poorly, gives 11% of the conductivity.", "A separate calculation of its harmonic spectrum, by frozen waves, found no imaginary mode at its own wavevectors.", "The remaining notes are on the crystal's structure and ground state.", "At its size, the gap in r²SCAN+rVV10 is typically 20 to 40% too narrow, by our tests, and can be under half the real one."]}, "run_times": {"this_property": ["Drawing of randomly displaced supercells: 1 s on 4 vCPUs (Intel Xeon).", "r²SCAN+rVV10 single point, 40 runs: from 6 s (32 atoms, 2×2×2 k-mesh) to 20 s (32 atoms, 3×3×3 k-mesh) on 16 vCPUs (AMD EPYC), summing to 7.1 min.", "r²SCAN+rVV10 single point, 92 runs: from 6 s (16 atoms, 2×2×2 k-mesh) to 24 s (24 atoms, 12 k-points) on 4 vCPUs (AMD EPYC), summing to 24 min.", "r²SCAN DFPT permittivity and Born charges with their ground state (4 atoms, 392 k-points, further k-points of its own for the field's response): 71 s on 4 vCPUs (AMD EPYC).", "phono3py and FourPhonon, phonon Boltzmann transport with three-phonon scattering and randomly sampled four-phonon processes, after a fit of force constants to given forces (4 atoms, 3,757 three-phonon q-points): 2.0 min on 16 vCPUs (Intel Xeon).", "Together these used 4.1 vCPU-hours."]}}